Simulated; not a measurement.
{"formula": "RbPbPaS4", "space_group": "Imma", "property": "electric field gradients and quadrupole couplings", "method": {"name": "r²SCAN+rVV10", "program": "dft", "known_error": "In our tests on 74 crystals, 83 quadrupole couplings of various elements lay typically 10% from the measured ones, and within 25% four times in five, though small ones can be far off."}, "notes": ["The gradients are for atoms at rest. Vzz is the tensor's principal value of largest size. A coupling is the size of eQVzz/h, for the isotope's tabulated quadrupole moment Q (Stone, IAEA, INDC(NDS)-0833, 2021). A site's number counts its element's sites in the structure's order. The gradients are calculated with harder PAW data than usual, which can change the gradients at elements other than Pa by about a tenth.", "Spin–orbit coupling is left out, which can move the gradients at and beside Pb and Pa. In our tests it moved some heavy elements' by next to nothing, and Bi's in Bi₂Se₃ by over half.", "The remaining notes are on the crystal's structure and ground state.", "Few compounds of Pa have been made, so a missing competing phase is likelier than usual.", "Without spin–orbit coupling, the gap in r²SCAN+rVV10 of a compound of Pb, Bi or Po can be far wider than the real one, as it is in PbTe and Bi₂Te₃.", "With spin–orbit coupling a gap in r²SCAN+rVV10 is usually too narrow, so it needn't be nearer the real one than the gap without."], "caution": "Some of these results are doubtful; see the notes after them.", "values": {"sites": {"Rb": {"Vzz_1e21_V_per_m2": -2.5, "asymmetry": 0.73, "isotope": "87Rb", "quadrupole_coupling_size_MHz": 8.06, "highest_NQR_line_MHz": 4.37}, "Pb": {"Vzz_1e21_V_per_m2": 13.1, "asymmetry": 0.38}, "Pa": {"Vzz_1e21_V_per_m2": 33.4, "asymmetry": 0.47, "Vzz_axis": "along b"}, "S1": {"Vzz_1e21_V_per_m2": 2.58, "asymmetry": 0.85, "isotope": "33S", "quadrupole_coupling_size_MHz": 4.33, "highest_NQR_line_MHz": 2.41}, "S2": {"Vzz_1e21_V_per_m2": 5.06, "asymmetry": 0.66, "isotope": "33S", "quadrupole_coupling_size_MHz": 8.48, "highest_NQR_line_MHz": 4.54}}}, "structure": {"cell": {"a": 8.338, "b": 9.719, "c": 10.429}, "sites": [["Rb", "4e", 0, 0.25, 0.6944], ["Pb", "4a", 0, 0, 0], ["Pa", "4c", 0.25, 0.25, 0.25], ["S", "8h", 0, 0.0749, 0.2712], ["S", "8i", 0.2127, 0.25, 0.0049]], "relaxed_in": "r²SCAN+rVV10", "starting_structure": "a calculated one from the Alexandria database"}, "ground_state": {"method": "r²SCAN+rVV10", "program": "dft", "energy_above_hull_meV_per_atom": 68, "magnetic_order": "none"}, "notes_on_the_results": {"notes": ["Where the asymmetry is near 1, Vzz's sign and axis say little.", "The remaining notes are on the crystal's structure and ground state.", "The crystal's relaxation moved far from the starting structure."]}, "run_times": {"this_property": ["r²SCAN+rVV10 single point with electric field gradients (14 atoms, 96 k-points, 800 eV cutoff): 2.2 min on 16 vCPUs (Intel Xeon)."]}}